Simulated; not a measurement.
{"material": "amorphous SiO₂/largely crystalline HfO₂ with an oxide layer of 75% Rb and 25% U", "family": "dipole layers between amorphous silica and largely crystalline hafnia", "design": {"dopant": "Rb", "codopant": "U", "share": 25}, "added_cations_1e14_per_cm2": {"Rb": 5.44, "U": 1.81}, "method": "Learned potentials made this structure. NEP89 quenched the two films, and PET-MAD relaxed them, and then, with every mass set to 25 u, melted the middle of the stack at 5000 K, held it at 3200 K for 4.5 ps, cooled it to 1400 K in 9 ps and then to 100 K, and relaxed it. r²SCAN at 500 eV (PAW, Γ point, dipole correction) then relaxed it for up to 12 steps, towards 0.12 eV/Å. Atoms tagged 0 stayed where the potentials put them, and those tagged 2 moved as one body. The undoped stacks' and crystalline oxides' values were calculated beforehand in the DFT code, with the same PAW files. A threshold shift is the vacuum step of a blank, which is the same stack with a layer of HfO₂, less this stack's.", "check_against_measurements": "This method missed its check: for six elements, differences between mean shifts were 0.32 V off, where 0.25 was allowed and predicting no change gives 0.44. That supports a large change's direction, and not its size. The other quantities are unchecked. No measured shift was compared for Rb. No measured shift was compared for U.", "limits": "There is no silicon channel, gate metal or fixed charge, and the layer was put at the interface by hand. The potentials have no explicit long-range electrostatics. PET-MAD's energies favour large dipoles more than r²SCAN's do, so it probably exaggerates differences between layers. The slab's free faces can set its gap. The melt's height is fixed by an assumed volume for each oxide, which the added thickness mostly repeats.", "note": "This is one small glass. Its step scatters from glass to glass by 0.6 to 1.2 V, depending on the layer, so only the mean of many is a prediction. A state's shares are as the DFT code divides it among the atoms, and another division would give other shares.", "zero_of_the_shifts": "The blank only adds HfO₂ to HfO₂, which should shift nothing, yet its vacuum step lies 0.26 ± 0.05 V from that of the stack with no layer, for an unknown cause. So the zero of these shifts is unsure by about that much, and those from the blank were mostly more negative than the measured ones.", "threshold_shift_of_all_cells_V": {"mean": -1.321, "standard_error": 0.109, "cells": 113, "mean_from_the_stack_with_no_layer": -1.048}, "r2SCAN": {"vacuum_step_hafnia_less_silica_eV": -0.93, "slab_gap_eV": 1.77, "highest_filled_state_shares": {"O": 0.93, "Si": 0.04, "Hf": 0.0, "Rb": 0.01, "U": 0.02}, "lowest_empty_state_shares": {"O": 0.09, "Si": 0.0, "Hf": 0.0, "Rb": 0.0, "U": 0.9}, "threshold_shift_V": -0.361, "largest_force_left_eV_per_angstrom": 0.688, "dopants": {"Rb": {"effective_coordination_number": 5.49, "oxygen_bond_angstrom": 2.909, "share_of_its_oxygens_on_Si": 0.29, "share_of_its_oxygens_on_Hf": 0.64}, "U": {"effective_coordination_number": 4.0, "oxygen_bond_angstrom": 1.98, "share_of_its_oxygens_on_Si": 0.2, "share_of_its_oxygens_on_Hf": 0.5}}, "Si_O_Si_bridges": 46, "oxygens_on_one_Si": 4, "O_O_bonds": 0}, "structure_from_the_learned_potentials": {"cell_angstrom": [10.5, 10.5, 30.0], "elements": "O Si O Si O O O Si Si Si Si O O O O O O O Si O O O O O O O O Si Si O O O Si Si Si Si O O O O O Si O Si Si O O Si O O O Si Si Si O O Si O O O O O O O O O O Si Si O O Si O O O Hf Hf O O O O Hf Hf O O Hf O O O Hf Hf O Hf O O O O O O Hf Hf Hf O Hf Hf O O O O O O O O O Hf Hf Hf O O O O Hf Hf O O O Hf O O Hf O Hf Hf O Hf O O O O Hf O O O O O Rb U U O Rb O O O Rb Rb O O Rb O Rb O", "tags": "00011100100010000111001100100010110000110000111000011111110011111011111012211122112222122111112111222211121111111112222122222211112121212212222211111111111111111", "positions_angstrom": [[5.39, 8.342, 5.944], [2.246, 3.444, 6.028], [2.34, 6.485, 8.012], [2.449, 8.95, 11.616], [9.117, 5.228, 10.74], [7.229, 1.458, 12.462], [1.194, 2.421, 5.31], [0.856, 8.887, 6.526], [7.812, 4.448, 10.199], [4.861, 2.137, 6.642], [2.404, 6.354, 6.383], [0.125, 1.775, 7.635], [9.698, 9.336, 10.384], [1.341, 10.381, 6.089], [5.27, 7.155, 8.259], [6.27, 3.005, 6.654], [5.158, 4.375, 8.503], [3.365, 4.618, 12.846], [1.583, 1.276, 11.278], [6.037, 7.174, 12.509], [3.773, 2.955, 5.735], [7.704, 4.504, 8.538], [8.833, 9.657, 12.832], [2.03, 2.517, 12.195], [3.962, 6.274, 6.014], [1.108, 8.76, 8.124], [2.418, 8.038, 10.285], [6.443, 4.4, 7.507], [5.823, 9.786, 6.558], [7.312, 9.922, 5.969], [7.43, 0.245, 10.284], [1.628, 7.661, 5.788], [6.748, 5.705, 12.756], [7.048, 1.706, 10.855], [0.986, 2.712, 8.615], [5.941, 8.342, 9.115], [6.418, 5.698, 6.515], [5.719, 9.681, 8.186], [2.607, 0.039, 11.324], [0.936, 8.836, 12.347], [4.353, 1.982, 8.193], [0.433, 1.247, 6.132], [5.031, 0.62, 6.084], [8.786, 10.09, 6.521], [10.128, 9.741, 11.88], [5.277, 8.682, 10.536], [3.732, 8.625, 12.536], [1.553, 7.498, 9.025], [9.752, 8.802, 6.258], [9.444, 0.815, 5.67], [1.853, 4.984, 5.693], [2.573, 3.987, 11.665], [0.121, 5.188, 10.22], [5.329, 8.527, 12.154], [1.511, 1.722, 9.753], [0.149, 0.788, 11.893], [7.506, 0.046, 13.287], [5.6, 2.287, 10.411], [0.121, 3.906, 9.262], [8.699, 10.322, 8.137], [7.552, 8.241, 9.35], [6.637, 4.977, 11.187], [5.732, 5.052, 13.838], [0.322, 6.641, 9.579], [3.383, 3.673, 10.274], [2.088, 3.343, 7.627], [1.231, 4.903, 11.371], [8.355, 9.648, 9.529], [4.602, 3.095, 9.37], [8.118, 2.853, 10.487], [7.834, 0.528, 14.762], [5.295, 6.881, 6.658], [3.796, 4.312, 20.786], [7.888, 0.446, 24.686], [7.56, 9.196, 22.872], [2.23, 5.267, 20.072], [7.458, 1.156, 19.15], [7.893, 2.874, 18.152], [10.328, 0.451, 24.635], [5.031, 9.202, 22.676], [1.47, 4.112, 18.505], [1.446, 3.29, 16.678], [1.197, 3.946, 23.161], [2.637, 3.945, 24.688], [5.078, 7.45, 24.634], [9.033, 5.696, 24.261], [2.038, 7.944, 17.995], [7.888, 3.946, 24.69], [2.31, 2.196, 22.873], [1.047, 1.893, 20.054], [9.444, 9.942, 20.848], [5.756, 8.545, 18.58], [5.437, 5.647, 20.377], [6.08, 0.745, 21.044], [2.638, 0.445, 24.687], [2.849, 1.913, 16.595], [8.012, 0.311, 17.514], [1.03, 0.182, 21.072], [7.56, 2.197, 22.874], [3.782, 5.695, 24.262], [3.783, 9.194, 24.261], [6.447, 3.947, 23.162], [4.383, 4.002, 15.81], [8.311, 1.845, 16.302], [1.7, 8.808, 19.682], [2.31, 9.196, 22.873], [10.226, 2.445, 16.078], [6.147, 7.45, 21.086], [1.752, 4.715, 15.438], [1.104, 3.808, 21.003], [6.838, 5.788, 18.952], [5.181, 3.842, 18.595], [3.065, 1.884, 19.951], [4.866, 6.474, 16.571], [4.872, 2.501, 20.517], [1.196, 0.446, 23.162], [9.034, 2.196, 24.263], [10.328, 3.951, 24.631], [10.282, 2.203, 22.677], [3.633, 9.55, 19.722], [7.888, 7.446, 24.687], [1.198, 7.446, 23.159], [9.033, 9.196, 24.262], [2.637, 7.444, 24.685], [10.282, 9.205, 22.676], [10.281, 5.705, 22.676], [5.596, 9.268, 20.387], [1.556, 7.134, 20.823], [7.663, 9.708, 20.034], [4.112, 7.886, 17.74], [2.31, 5.695, 22.873], [3.494, 0.733, 18.084], [6.447, 7.446, 23.161], [3.833, 9.711, 16.886], [6.447, 0.445, 23.161], [3.86, 6.432, 19.342], [7.56, 5.695, 22.875], [10.329, 7.451, 24.632], [7.81, 5.435, 16.457], [3.783, 2.195, 24.263], [5.032, 2.202, 22.679], [5.078, 3.95, 24.634], [5.078, 0.448, 24.633], [5.031, 5.705, 22.678], [2.965, 7.062, 14.468], [8.216, 8.017, 17.693], [3.826, 5.485, 14.849], [6.44, 4.547, 17.282], [1.454, 0.57, 18.518], [10.491, 6.574, 14.226], [5.394, 1.287, 18.784], [6.133, 9.713, 12.963], [6.842, 3.004, 15.786], [1.344, 9.83, 15.742], [9.01, 4.753, 20.368], [6.362, 3.873, 21.027], [10.19, 8.814, 19.542], [9.465, 3.319, 13.218], [8.234, 5.735, 13.245], [4.777, 1.906, 14.164], [9.391, 1.316, 20.036]]}, "structure_after_r2SCAN": {"cell_angstrom": [10.5, 10.5, 30.0], "elements": "O Si O Si O O O Si Si Si Si O O O O O O O Si O O O O O O O O Si Si O O O Si Si Si Si O O O O O Si O Si Si O O Si O O O Si Si Si O O Si O O O O O O O O O O Si Si O O Si O O O Hf Hf O O O O Hf Hf O O Hf O O O Hf Hf O Hf O O O O O O Hf Hf Hf O Hf Hf O O O O O O O O O Hf Hf Hf O O O O Hf Hf O O O Hf O O Hf O Hf Hf O Hf O O O O Hf O O O O O Rb U U O Rb O O O Rb Rb O O Rb O Rb O", "tags": "00011100100010000111001100100010110000110000111000011111110011111011111012211122112222122111112111222211121111111112222122222211112121212212222211111111111111111", "positions_angstrom": [[5.39, 8.342, 5.944], [2.246, 3.444, 6.028], [2.34, 6.485, 8.012], [2.417, 8.928, 11.616], [9.105, 5.226, 10.737], [7.167, 1.31, 12.528], [1.194, 2.421, 5.31], [0.856, 8.887, 6.526], [7.819, 4.395, 10.225], [4.861, 2.137, 6.642], [2.404, 6.354, 6.383], [0.125, 1.775, 7.635], [9.757, 9.325, 10.302], [1.341, 10.381, 6.089], [5.27, 7.155, 8.259], [6.27, 3.005, 6.654], [5.158, 4.375, 8.503], [3.277, 4.726, 12.793], [1.557, 1.269, 11.291], [5.85, 7.004, 12.456], [3.773, 2.955, 5.735], [7.704, 4.504, 8.538], [8.783, 9.533, 12.679], [2.037, 2.509, 12.185], [3.962, 6.274, 6.014], [1.108, 8.76, 8.124], [2.423, 8.027, 10.274], [6.443, 4.4, 7.507], [5.823, 9.786, 6.558], [7.312, 9.922, 5.969], [7.445, 0.224, 10.294], [1.628, 7.661, 5.788], [6.693, 5.636, 12.796], [7.044, 1.66, 10.923], [0.986, 2.712, 8.615], [5.941, 8.342, 9.115], [6.418, 5.698, 6.515], [5.719, 9.681, 8.186], [2.581, 0.016, 11.335], [0.908, 8.771, 12.308], [4.353, 1.982, 8.193], [0.433, 1.247, 6.132], [5.031, 0.62, 6.084], [8.786, 10.09, 6.521], [10.124, 9.698, 11.828], [5.222, 8.634, 10.52], [3.653, 8.529, 12.569], [1.553, 7.498, 9.025], [9.752, 8.802, 6.258], [9.444, 0.815, 5.67], [1.853, 4.984, 5.693], [2.567, 3.965, 11.641], [0.103, 5.182, 10.213], [5.237, 8.397, 12.128], [1.5, 1.718, 9.758], [0.132, 0.747, 11.888], [7.471, -0.158, 13.258], [5.619, 2.249, 10.402], [0.121, 3.906, 9.262], [8.699, 10.322, 8.137], [7.547, 8.243, 9.356], [6.65, 4.872, 11.239], [5.76, 4.859, 13.886], [0.316, 6.634, 9.562], [3.4, 3.656, 10.266], [2.088, 3.343, 7.627], [1.243, 4.896, 11.316], [8.37, 9.641, 9.528], [4.627, 3.08, 9.381], [8.12, 2.805, 10.544], [7.827, 0.044, 14.788], [5.295, 6.881, 6.658], [3.49, 3.169, 20.953], [7.546, -0.738, 24.888], [7.218, 8.012, 23.074], [1.932, 4.201, 20.341], [7.136, 0.037, 19.316], [7.597, 1.829, 18.45], [9.987, -0.733, 24.837], [4.689, 8.018, 22.878], [1.244, 3.446, 18.639], [1.319, 2.584, 16.865], [0.855, 2.762, 23.363], [2.295, 2.761, 24.889], [4.736, 6.266, 24.836], [8.692, 4.512, 24.463], [1.666, 6.908, 18.286], [7.546, 2.762, 24.892], [1.968, 1.012, 23.075], [0.659, 0.736, 20.355], [9.057, 8.75, 21.048], [5.382, 7.48, 18.727], [5.113, 4.508, 20.546], [5.741, -0.445, 21.24], [2.296, -0.739, 24.889], [2.657, 1.134, 16.989], [7.768, -0.675, 17.617], [0.682, -1.027, 21.272], [7.218, 1.013, 23.076], [3.44, 4.511, 24.464], [3.441, 8.01, 24.463], [6.105, 2.763, 23.364], [4.374, 3.103, 15.402], [8.189, 1.001, 16.618], [1.383, 7.669, 20.034], [1.968, 8.012, 23.075], [10.045, 1.763, 16.417], [5.821, 6.298, 21.286], [1.753, 3.943, 15.568], [0.769, 2.667, 21.17], [6.579, 4.732, 19.184], [4.83, 2.913, 18.696], [2.701, 0.75, 20.274], [4.621, 5.346, 16.94], [4.54, 1.34, 20.78], [0.854, -0.738, 23.364], [8.692, 1.012, 24.465], [9.987, 2.767, 24.833], [9.941, 1.019, 22.879], [3.284, 8.482, 19.951], [7.546, 6.262, 24.888], [0.856, 6.262, 23.361], [8.691, 8.012, 24.464], [2.296, 6.26, 24.887], [9.94, 8.021, 22.877], [9.939, 4.521, 22.878], [5.256, 8.104, 20.576], [1.171, 6.026, 21.137], [7.313, 8.556, 20.141], [3.7, 6.876, 17.926], [1.968, 4.51, 23.074], [3.098, -0.237, 18.368], [6.105, 6.262, 23.363], [3.422, 8.751, 17.155], [6.105, -0.739, 23.362], [3.525, 5.451, 19.647], [7.218, 4.511, 23.077], [9.987, 6.267, 24.834], [7.591, 4.416, 16.689], [3.441, 1.011, 24.465], [4.69, 1.018, 22.88], [4.736, 2.766, 24.836], [4.736, -0.736, 24.835], [4.689, 4.521, 22.879], [3.028, 6.506, 15.052], [7.839, 6.981, 17.752], [3.799, 4.794, 14.938], [6.161, 3.571, 17.485], [1.028, -0.304, 18.689], [10.878, 6.112, 13.766], [5.061, 0.28, 18.992], [6.089, 9.533, 12.937], [6.68, 2.067, 16.023], [0.653, 8.795, 16.35], [8.703, 3.715, 20.513], [6.03, 2.704, 21.218], [9.88, 7.712, 19.716], [8.556, 3.292, 14.139], [8.181, 5.876, 13.302], [4.576, 0.366, 15.097], [9.015, 0.141, 20.292]]}, "run_times": ["melt and quench of 2 cells with the learned potential PET-MAD, 64 runs (161 atoms): 2,244 to 7,553 s each on 4 vCPUs (AMD EPYC, Intel Xeon).", "r²SCAN relaxation, 122 runs (161 atoms): 326 to 2,683 s each on 16 vCPUs (AMD EPYC, Intel Xeon).", "HSE06 single point, 2 runs (161 atoms): 611 to 837 s each on 16 vCPUs (AMD EPYC)."]}